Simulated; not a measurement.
{"formula": "Y2FePuO8", "space_group": "Cmmm", "property": "relaxed structure and formation energy", "method": {"name": "r²SCAN+U (U = 2.5 eV on Fe)", "program": "dft", "known_error": "On oxides and halides with a U in our tests, it missed measured formation enthalpies by 0.03 eV per atom and volumes by 1% on average."}, "notes": ["A learned potential took the relaxation's first steps, and DFT finished it. No distortion of lower symmetry was looked for, except any that an order of spins or orbitals brings, so the crystal may be unstable against one.", "The values with spin–orbit coupling rest on a further run, with no atom moved and the spins started along c. All the others leave it out. With Pa to Cm we haven't tested the coupling's effect on the formation energy against measurement, and it can differ much between functionals and between programs.", "The hull is built from a list of measured and predicted phases of these elements, in the same method. Most of those were relaxed by a learned potential and then loosely by DFT, which in a few left the potential's cell as it was.", "The energies of the metals with a U, and of O₂, F₂ and Cl₂, each have a shift that is fitted to measured formation enthalpies.", "The density takes Pu's mass number as 244.", "A label such as O1 counts that element's sites, in the structure's order.", "Our list of phases has no other structure of this formula, so none was compared.", "A partly filled 5f shell has several states in r²SCAN, and a calculation can end in one that is up to 0.1 eV per atom above the lowest, with another gap and another ranking of the magnetic orders.", "The moments on plutonium are the spins alone, without the orbital moment, which opposes the spin and is usually as large or larger. The real moments on plutonium, and their order, may be quite different, or they may vanish.", "Plutonium has no stable isotope, so this crystal is radioactive.", "Its gap is called direct or indirect in the zone of the magnetic cell, which is twice as large as the crystal's primitive cell and folds its bands. r²SCAN puts the filled 5f levels of plutonium too high and the empty ones too low, so the real gap may be much wider than r²SCAN's, as it was by 1.5 to 2 eV in our tests of three dioxides.", "With spin–orbit coupling a gap in r²SCAN+U is usually too narrow, so it needn't be nearer the real one than the gap without.", "r²SCAN+U can choose the wrong magnetic order, or give one to a crystal that really has none."], "caution": "Some of these results are doubtful; see the notes after them.", "values": {"formation_energy_eV_per_atom": -2.854, "energy_above_hull_meV_per_atom": 151, "band_gap_eV": 1.64, "gap_is_direct": false, "least_direct_gap_eV": 1.68, "density_g_per_cm3": 6.16, "volume_Å3_per_atom": 13.61, "magnetic_order": "antiferromagnetic", "kind_of_order_is_decided_in_this_method": false, "net_moment_μB_per_formula_unit": 0.0, "formation_energy_with_spin_orbit_eV_per_atom": -2.908, "band_gap_with_spin_orbit_eV": 1.33, "dimensions_of_bonding": 3, "is_polar": false, "nearest_neighbours_Å": {"Fe–O": 1.89, "Pu–O": 1.97, "Y–O": 2.19}, "neighbours": {"Y": "6 O (2 at 2.19, 2 at 2.26 and 2 at 2.30 Å) [YO₆ octahedron, angles 77 to 99°]", "Fe": "6 O (2 at 1.89 and 4 at 2.23 Å, the nearest two 180° apart) [FeO₆ octahedron, uneven bonds, angles 71 to 109°]", "Pu": "6 O (2 at 1.97 and 4 at 2.03 Å) [PuO₆ octahedron, angles 79 to 101°]", "O1": "1 Fe at 1.89 Å and 2 Y at 2.19 Å", "O2": "1 Pu at 1.97 Å and 2 Y at 2.26 Å", "O3": "1 Pu at 2.03 Å, 1 Fe at 2.23 Å and 1 Y at 2.30 Å"}, "shortest_distances_of_other_pairs_Å": {"Y–Y": 3.22, "Fe–Pu": 3.38, "Y–Fe": 3.74, "Y–Pu": 3.81}, "lowest_mixture_of_other_formulas": [{"formula": "YPuO4", "space_group": "R-3m", "share_of_atoms": 0.5, "formation_energy_eV_per_atom": -3.617, "structure_is_from": "OQMD"}, {"formula": "YFeO3", "space_group": "Pnma", "share_of_atoms": 0.417, "formation_energy_eV_per_atom": -2.871, "structure_is_from": "the Materials Project"}, {"formula": "O2", "share_of_atoms": 0.083}], "energy_above_that_mixture_meV_per_atom": 151}, "structure": {"cell": {"a": 6.753, "b": 7.148, "c": 6.768}, "sites": [["Y", "4k", 0, 0, 0.2378], ["Fe", "2b", 0.5, 0, 0], ["Pu", "2c", 0.5, 0, 0.5], ["O", "4g", 0.2205, 0, 0], ["O", "4h", 0.2084, 0, 0.5], ["O", "8n", 0, 0.3199, 0.2687]], "relaxed_in": "r²SCAN+U (U = 2.5 eV on Fe)", "before_relaxation": {"source": "a calculated one from the Alexandria database", "space_group": "Cmmm", "cell": {"a": 6.84, "b": 7.235, "c": 6.802}, "sites": [["Y", "4k", 0, 0, 0.2381], ["Fe", "2b", 0.5, 0, 0], ["Pu", "2c", 0.5, 0, 0.5], ["O", "4g", 0.2198, 0, 0], ["O", "4h", 0.2089, 0, 0.5], ["O", "8n", 0, 0.3199, 0.2685]]}}, "notes_on_the_results": {"notes": ["Through its 6 O, Y shares edges with 2 Y, and corners with 4 Fe and 4 Pu. Through its 6 O, Fe shares edges with 2 Pu, and corners with 8 Y. Through its 6 O, Pu shares edges with 2 Fe, and corners with 8 Y.", "The formation energy is relative to hcp Y (ferromagnetic in r²SCAN, unlike the real metal; the moments lower that metal by about 40 meV per Y atom), Fe's fitted energy, distorted δ-Pu (not its usual form, antiferromagnetic in r²SCAN, unlike the real metal) and O₂'s fitted energy.", "The magnetic order is undecided, since the lowest states are too close to rank with confidence.", "The gap depends on the order: in r²SCAN+U and on the same k-points, another state, with a net moment of 6.0 μB per formula unit, has a gap that is 0.12 eV narrower.", "Occupations of the d shells' natural orbitals, out of 1 for each spin, with U = 2.5 eV on Fe: Fe, majority 1.00 × 2, 0.99 × 2, 0.97 and minority 0.27, 0.20, 0.15, 0.12, 0.05."]}, "run_times": {"relaxation_and_ground_state": ["The learned potential PET-OMat, first guess at the structure, which DFT may not use (12 atoms): 9 s on 4 vCPUs (AMD EPYC).", "r²SCAN+U single point, 15 runs: from 5 s (12 atoms, 72 k-points, light settings) to 34 s (12 atoms, 256 k-points, spin-polarised) on 4 vCPUs (AMD EPYC), summing to 4.3 min.", "r²SCAN+U single point, 5 runs (spin-polarised): from 14 s (12 atoms, 72 k-points) to 44 s (48 atoms, 64 k-points) on 16 vCPUs (AMD EPYC), summing to 1.9 min.", "r²SCAN+U relaxation, 2 runs (12 atoms, spin-polarised, 8 steps): 28 s (72 k-points) and 43 s (108 k-points) on 16 vCPUs (AMD EPYC).", "r²SCAN+U search for the lowest filling of the orbitals (12 atoms, 3×3×3 k-mesh, spin-polarised, light settings): 14 s on 4 vCPUs (AMD EPYC).", "r²SCAN+U single point with band energies, 3 runs (24 atoms, spin-polarised): from 10 s (16 k-points, bands at 12 k-points) to 25 s (128 k-points, bands at 70 k-points) on 16 vCPUs (AMD EPYC), summing to 55 s.", "r²SCAN+U+SOC single point with band energies, 2 runs (24 atoms, 16 k-points): 59 s (bands at 12 k-points) and 7.7 min (with a search for the band edges over many further k-points) on 16 vCPUs (AMD EPYC).", "Together these used 3.7 vCPU-hours."]}}